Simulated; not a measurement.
{"formula": "CaSbF5", "space_group": "P2_1/c", "property": "spin–orbit splittings at the band edges", "method": {"name": "r²SCAN with spin–orbit coupling", "program": "dft", "known_error": "In our tests on 11 semiconductors with no atom heavier than tellurium, r²SCAN's split-off energies were typically 5% under the measured ones (in Carrier and Wei, arXiv:cond-mat/0403409), while its gaps are usually too narrow, and its spin splittings have had only one test against measurement (Sakano et al., arXiv:1205.3005)."}, "notes": ["The bands, and so the gap, were made self-consistent with spin–orbit coupling, with no atom moved.", "The crystal has an inversion, which with time reversal keeps every level twofold, so no band's spins are split.", "Coordinates of k are in the reciprocal axes of the conventional cell.", "The remaining notes are on the crystal's structure and ground state.", "The gap of a halide in r²SCAN is typically 25 to 35% too narrow, by our tests."], "caution": "The crystal's structure or ground state is in some doubt; see the notes after the results.", "structure": {"cell": {"a": 5.989, "b": 10.875, "c": 8.046, "beta": 129.18}, "sites": [["Ca", "4e", -0.0061, 0.0123, 0.2477], ["Sb", "4e", 0.4365, 0.748, 0.6577], ["F", "4e", 0.1459, 0.5989, 0.0607], ["F", "4e", 0.1655, 0.5922, 0.5933], ["F", "4e", 0.1413, 0.7335, 0.3415], ["F", "4e", 0.3889, 0.1156, 0.918], ["F", "4e", 0.4071, 0.1232, 0.4379]], "relaxed_in": "r²SCAN", "starting_structure": "a calculated one from the Alexandria database"}, "values": {"r²SCAN_gap_without_the_coupling_eV": 4.9, "r²SCAN_gap_with_the_coupling_eV": 4.86, "valence_top_at": "near k = (0.25, 0, 0.04)", "conduction_bottom_at": "zone-boundary point k = (0.5, 0, 0)", "valence_spin_splitting_meV": 0, "valence_spin_splitting_coefficient_α_eV_Å": 0, "conduction_spin_splitting_meV": 0, "conduction_spin_splitting_coefficient_α_eV_Å": 0}, "ground_state": {"method": "r²SCAN", "program": "dft", "energy_above_hull_meV_per_atom": 14, "magnetic_order": "none"}, "notes_on_the_results": {"notes": ["Without the coupling, neither edge is a threefold level that lies clear of the other bands, so no split-off energy is given.", "The remaining notes are on the crystal's structure and ground state.", "The crystal's relaxation moved far from the starting structure.", "Started from a learned potential's guess instead, DFT relaxes the crystal into another form, with space group Cmcm and 13.82 Å³ per atom, which is 3 meV per atom lower."]}, "run_times": {"this_property": ["r²SCAN+SOC single point with band energies (28 atoms, 36 k-points, with a search for the band edges over many further k-points): 77 s on 16 vCPUs (Intel Xeon)."]}}